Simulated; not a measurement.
{"formula": "AgAuZn4", "space_group": "F-43m", "property": "Mössbauer parameters", "of": {"nucleus": "197Au"}, "method": {"name": "r²SCAN", "program": "dft", "known_error": "In our tests on ten salts, and no alloy, its splittings missed the measured ones by 0.4 mm/s on average, and by as much where they were small."}, "notes": ["The parameters are for atoms at rest. They are calculated with harder PAW data than usual. Velocities are for the γ ray of 77.3 keV.", "The values leave out spin–orbit coupling."], "values": {"sites": {"Au": {"isomer_shift_mm_per_s": null, "quadrupole_splitting_mm_per_s": 0}}}, "structure": {"cell": {"a": 7.094}, "sites": [["Ag", "4a", 0, 0, 0], ["Au", "4c", 0.25, 0.25, 0.25], ["Zn", "16e", 0.625, 0.625, 0.625]], "relaxed_in": "r²SCAN", "starting_structure": "a calculated one from the Alexandria database"}, "ground_state": {"method": "r²SCAN", "program": "dft", "energy_above_hull_meV_per_atom": 45, "magnetic_order": "none"}, "notes_on_the_results": {"notes": ["At Au the isomer shift comes out as +0.49 mm/s.", "By Löwdin's projections, Au's d orbitals hold 9.79 electrons. These counts move charge from anions to cations, so they compare only between sites with like neighbours, and to about 0.03 electron.", "The isomer shift is against a source in Pt, from the density at the nucleus by a straight line that is fitted to the measured shifts of 12 sites. It misses those by nearly a fifth of their range, so the shift isn't given as a value."]}, "run_times": {"this_property": ["r²SCAN single point with electric field gradients, 2 runs (6 atoms, 800 eV cutoff): 64 s (13×13×13 k-mesh) and 1.7 min (16×16×16 k-mesh) on 4 vCPUs (Intel Xeon).", "r²SCAN single point (6 atoms, 1,024 k-points): 16 s on 4 vCPUs (Intel Xeon).", "Together these used 12 vCPU-minutes."]}}